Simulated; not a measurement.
{"formula": "C12H15Cl2CoN4O", "space_group": "P-1", "property": "band gap", "method": {"name": "HSE06, without phonons or spin–orbit coupling, but for the values that name the coupling", "program": "dft", "known_error": "In our tests on crystals of molecules or rare-gas atoms, HSE06's gap was 2 to 4.6 eV narrower than our G₀W₀'s and 3.8 narrower than one measured band gap, though 0.3 above one edge of absorption."}, "notes": ["If this gap lies between the filled and the empty d levels of Co, HSE06 may overstate it, since in pyrite it sets such levels over 1 eV farther apart than GW does (Zhang and Jiang, 2021, Front. Chem. 9, 747972).", "HSE06's band edges were sought on its k-mesh, at points where the ground state's bands lie at or near their edges, and where its own levels pointed to a narrower gap. So a place that symmetry doesn't fix is usually taken from those bands, and is only rough.", "Coordinates of k are in the reciprocal axes of the conventional cell."], "structure": {"cell": {"a": 8.462, "b": 8.938, "c": 10.362, "alpha": 70.58, "beta": 74.73, "gamma": 74.41}, "sites": [["Co", "2i", 0.0585, 0.3429, 0.0897], ["C", "2i", 0.0635, 0.963, 0.7492], ["C", "2i", 0.0833, 0.6034, 0.6484], ["C", "2i", 0.1149, 0.764, 0.6374], ["C", "2i", 0.1586, 0.0563, 0.6375], ["C", "2i", 0.2132, 0.8508, 0.5223], ["C", "2i", 0.2379, 0.9976, 0.5233], ["C", "2i", 0.2994, 0.4916, 0.9108], ["C", "2i", 0.3617, 0.0976, 0.1581], ["C", "2i", 0.3639, 0.8593, 0.9592], ["C", "2i", 0.3923, 0.3389, 0.9859], ["C", "2i", 0.4352, 0.7095, 0.0385], ["C", "2i", 0.4664, 0.9579, 0.86], ["O", "2i", 0.4593, 0.3325, 0.6636], ["N", "2i", 0.0448, 0.8179, 0.7507], ["N", "2i", 0.0574, 0.4335, 0.235], ["N", "2i", 0.1412, 0.5117, 0.9482], ["N", "2i", 0.2926, 0.2427, 0.0846], ["H", "2i", 0.003, 0.001, 0.8421], ["H", "2i", 0.0562, 0.6031, 0.5509], ["H", "2i", 0.0425, 0.5568, 0.1936], ["H", "2i", 0.1685, 0.3932, 0.2711], ["H", "2i", 0.1943, 0.5087, 0.669], ["H", "2i", 0.1734, 0.1714, 0.6413], ["H", "2i", 0.2737, 0.7998, 0.4359], ["H", "2i", 0.2294, 0.8994, 0.9763], ["H", "2i", 0.2763, 0.0239, 0.2321], ["H", "2i", 0.3175, 0.0675, 0.4375], ["H", "2i", 0.3656, 0.5784, 0.8274], ["H", "2i", 0.3609, 0.6302, 0.1203], ["H", "2i", 0.417, 0.0784, 0.7995], ["H", "2i", 0.4356, 0.3449, 0.573], ["H", "2i", 0.4841, 0.5794, 0.3519], ["Cl", "2i", 0.0584, 0.2157, 0.9329], ["Cl", "2i", 0.3675, 0.3772, 0.3726]], "relaxed_in": "r²SCAN+rVV10", "starting_structure": "a measured one from the Crystallography Open Database"}, "values": {"band_gap_eV": 4.05, "gap_type": "indirect, but nearly direct", "valence_top_at": "zone-boundary point k = (0, 0, 0.5)", "conduction_bottom_at": "near k = (0.08, 0.35, 0.04)", "least_direct_gap_eV": 4.06, "least_direct_gap_at": "near k = (0.08, 0.35, 0.04)", "band_gap_with_spin_orbit_eV": 4.03}, "ground_state": {"method": "r²SCAN+rVV10", "program": "dft", "energy_above_hull_meV_per_atom": 171, "band_gap_eV": 2.76, "magnetic_order": "none"}, "notes_on_the_results": {"notes": ["The gap with spin–orbit coupling is HSE06's, less the 0.02 eV that the coupling takes from the gap in r²SCAN on this structure."]}, "run_times": {"this_property": ["HSE06 single point with band energies (70 atoms, 18 k-points, bands at 8 k-points): 95 s on 32 vCPUs (Intel Xeon).", "r²SCAN single point, 2 runs (70 atoms): 7 s (18 k-points) and 29 s (60 k-points) on 16 vCPUs.", "r²SCAN single point with band energies, 3 runs (70 atoms, 18 k-points): from 12 s to 38 s (both of those: bands at 30 k-points) on 16 vCPUs, summing to 71 s.", "r²SCAN+SOC single point with band energies (70 atoms, 18 k-points, with a search for the band edges over many further k-points): 34 s on 16 vCPUs (Intel Xeon).", "Together these used 88 vCPU-minutes.", "Of these, the runs added for a study of the band edges with spin–orbit coupling (methods run: r²SCAN, r²SCAN+SOC) used 38 vCPU-minutes.", "A calculation may also rest on runs that weren't added for it."]}}